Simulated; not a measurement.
{"formula": "Sr2MnZrSe5", "space_group": "Cmc2_1", "property": "altermagnetism and spin splitting", "method": {"name": "r²SCAN+rVV10", "program": "dft", "known_error": "Its classing of a given order agreed with a second analysis for all 137 antiferromagnets in our tests, so it is as sure as the calculated order and structure."}, "notes": ["The remaining notes are on the crystal's structure and ground state.", "Without a U, the gap in r²SCAN+rVV10 of a compound with moments on an open d shell can be several times too narrow.", "r²SCAN+rVV10 can choose the wrong magnetic order, or give one to a crystal that really has none."], "structure": {"cell": {"a": 4.069, "b": 17.805, "c": 12.866}, "sites": [["Sr", "4a", 0, 0.1062, 0], ["Sr", "4a", 0, 0.1257, 0.365], ["Mn", "4a", 0, 0.4404, 0.2364], ["Zr", "4a", 0, 0.2098, 0.6571], ["Se", "4a", 0, 0.0594, 0.6255], ["Se", "4a", 0, 0.2826, 0.0155], ["Se", "4a", 0, 0.3028, 0.3023], ["Se", "4a", 0, 0.3575, 0.6768], ["Se", "4a", 0, 0.5017, 0.4056]], "relaxed_in": "r²SCAN+rVV10", "starting_structure": "a calculated one from the Alexandria database"}, "values": {"is_altermagnet": false, "largest_spin_moment_within_a_sphere_μB": 4.11, "best_other_order_less_best_altermagnet_meV_per_magnetic_atom": -40}, "ground_state": {"method": "r²SCAN+rVV10", "program": "dft", "energy_above_hull_meV_per_atom": 22, "magnetic_order": "antiferromagnetic"}, "notes_on_the_results": {"notes": ["In the calculated order, spins are opposed in all of the Mn–Mn pairs at 4.07 Å. The real crystal's pattern can be another.", "It isn't an altermagnet, since a translation takes one spin's atoms to the other's, which makes the two spins' bands the same at every k-point. Of the orders that were searched, the best altermagnet lies 40 meV per Mn higher. That compares the best order of each sort on the structure and k-points of the search's rougher runs, and so leaves out what each gains by relaxing."]}}